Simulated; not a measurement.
{"formula": "Co2MoSi", "space_group": "P4/mmm", "property": "Bader charges", "method": {"name": "r²SCAN, with Bader's analysis of the density", "program": "our DFT code", "known_error": "In our tests on over 100 crystals, our DFT code's and VASP's mean charges of an element differed by 0.01 e in the median, and by about 0.3 e at most, in perchlorates, where our DFT code's match a calculation with all the electrons."}, "notes": ["A Bader charge is not an oxidation state: in a salt it's usually smaller, and in an alloy it also counts how the atoms share the space.", "Our own script averages the atoms' charges, and gives any maximum of the density on a bond between two like atoms of a non-metal or metalloid to those atoms.", "Electrons between the atoms, as in an electride, count as an atom's unless the density has a maximum there.", "The remaining notes are on the crystal's structure and ground state.", "r²SCAN puts the magnetic metals Cr, Fe and Co too low in energy beside many of their compounds, so one that has been made can seem unstable, most of all where that element is among its competing phases.", "r²SCAN can give a metal moments that are too large, or that the real one lacks, and can choose the wrong order."], "caution": "The crystal's structure or ground state is in some doubt; see the notes after the results.", "values": {"mean_charges_e": {"Co": -0.54, "Mo": 0.49, "Si": 0.59}, "mean_basin_volumes_Å3": {"Co": 11.4, "Mo": 13.9, "Si": 9.5}}, "structure": {"cell": {"a": 2.675, "c": 6.435}, "sites": [["Co", "2g", 0, 0, 0.2906], ["Mo", "1c", 0.5, 0.5, 0], ["Si", "1d", 0.5, 0.5, 0.5]], "relaxed_in": "r²SCAN", "starting_structure": "a calculated one from the Alexandria database"}, "ground_state": {"method": "r²SCAN", "program": "our DFT code", "energy_above_hull_meV_per_atom": 108, "magnetic_order": "ferromagnetic", "kind_of_order_is_decided_in_this_method": false}, "notes_on_the_results": {"notes": ["The remaining notes are on the crystal's structure and ground state.", "The magnetic order is undecided, since the lowest states are too close to rank with confidence."]}, "run_times": {"this_property": ["Our DFT code, r²SCAN single point with Bader charges (4 atoms, 4,800 k-points, spin-polarised): 85 s on 4 vCPUs (Intel Xeon)."]}}